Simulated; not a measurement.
{"formula": "ZrNi4As2", "space_group": "P4_2/mnm", "property": "surface energy and work function", "of": {"face": "(1 1 0)", "terminations": ["half a plane of Ni, with Ni2As at 0.89 Å beneath it as cut", "half a plane of Ni, with Zr2As2 at 1.27 Å beneath it as cut"]}, "method": {"name": "r²SCAN on a slab", "program": "dft", "known_error": "In our r²SCAN tests on four faces of Fe and Ni, work functions were 0.25 to 1.0 eV too low, and Fe's mean surface energy matched measurement; other magnets' are untested."}, "notes": ["The slab was started in the crystal's magnetic order, and no other was tried at the face.", "The surface stress is rough: in our test on one face of a metal, it went from 0.8 to 1.9 N/m with the mesh and the thickness.", "The cut leaves half of one plane on each side, and a face that ends in a whole plane can have very different values.", "The cut breaks 24.3 Zr–Ni (3.09 to 3.12 Å), 16.2 Ni–Ni (2.53 to 2.58 Å), 13.5 Ni–As (2.34 Å) and 8.1 Zr–As (2.82 to 2.85 Å) bonds per nm², for the two new faces together.", "The slab's two sides differ, so its energy and stress are their means, and any pair of numbers is in the order of the terminations.", "The slab is bare and stoichiometric. A learned potential (PET-OMat) chose its cut and starting positions, from which r²SCAN relaxed it, with its middle held. A reconstruction may have been missed, and no other thickness was tried."], "caution": "The crystal's structure or ground state is in some doubt; see the notes after the results.", "structure": {"cell": {"a": 7.037, "c": 3.719}, "sites": [["Zr", "2a", 0, 0, 0], ["Ni", "8i", 0.1559, 0.5895, 0], ["As", "4f", 0.2829, 0.2829, 0]], "relaxed_in": "r²SCAN", "starting_structure": "a calculated one from the Materials Project", "slab": {"atoms": 84, "thickness_A": 14.9, "surface_cell": {"a": 7.44, "b": 10.62, "gamma": 69.5}}}, "values": {"mean_surface_energy_J_per_m2": 1.62, "work_function_eV": [4.57, 4.34], "mean_tensile_surface_stress_averaged_over_directions_N_per_m": 2.5, "outer_atoms_move_out_from_slab_middle_A": [{"Ni": -0.28}, {"Ni": -0.16}]}, "ground_state": {"method": "r²SCAN", "program": "dft", "energy_above_hull_meV_per_atom": 0, "magnetic_order": "ferromagnetic", "kind_of_order_is_decided_in_this_method": false}, "notes_on_the_results": {"notes": ["Relaxing forms new Ni–Ni bonds of 2.53 Å in place of severed ones.", "Another cut of this face gives 1.63 J/m², as the mean of its two sides.", "The remaining notes are on the crystal's structure and ground state.", "The magnetic order is undecided, since the lowest states are too close to rank with confidence. DFT often gives a metal weak moments that the real one lacks, so this one's may not be real."]}, "run_times": {"this_property": ["The learned potential PET-OMat, first guess at the structure, which DFT may not use (14 atoms): 8 s on 4 vCPUs (AMD EPYC).", "The learned potential PET-OMat, screening and relaxations of candidate slabs, 3 runs (at most 96 atoms): from 70 s (1 face) to 4.5 min (11 faces) on 16 vCPUs (AMD EPYC), summing to 8.5 min.", "r²SCAN relaxation in a fixed cell, 5 runs (spin-polarised, cell with vacuum): from 1.9 min (28 atoms, 60 k-points, 5 steps) to 13 min (84 atoms, 25 k-points, 5 steps) on 16 vCPUs (AMD EPYC), summing to 38 min.", "r²SCAN single point, 13 runs: from 57 s (14 atoms, 1,134 k-points) to 16 min (84 atoms, 64 k-points, spin-polarised, cell with vacuum) on 16 vCPUs (AMD EPYC), summing to 44 min.", "Together these used 24 vCPU-hours.", "These runs were for 4 cuts of its faces together."]}}